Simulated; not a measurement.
{"reaction": "[Ce(H₂O)₈]³⁺ + C₁₀H₁₂N₂O₈⁴⁻ ⇌ [Ce(C₁₀H₁₂N₂O₈)(H₂O)₂]⁻ + 6 H₂O", "what": "Binding of C₁₀H₁₂N₂O₈⁴⁻, to give Ce(III) with 1 × ethylenediaminetetraacetate, at a net charge of −1", "ligand": {"name": "ethylenediaminetetraacetate", "as_a_neutral_molecule": "C₁₀H₁₆N₂O₈", "SMILES_without_its_movable_protons,_and_with_its_donors_numbered": "[O-:3]C(=[O:7])C[N:1](CC([O-:4])=[O:8])CC[N:2](CC([O-:5])=[O:9])CC([O-:6])=[O:10]"}, "about": "An equilibrium in water at 25 °C and infinite dilution, of the sort that decides what wet etches, cleans and polishes dissolve and keep in solution. A complex here has one central atom, and is given in its lowest form found, with whatever number of bound waters that has. Ions and ligands are crossed to fill series, so many of these species would really precipitate, polymerise or react further, or form too slowly to be seen, and none of that is considered.", "series": ["Binding of C₁₀H₁₂N₂O₈⁴⁻, to give M(III) with 1 × ethylenediaminetetraacetate, at a net charge of −1", "Binding of L, with a charge of −4, to give Ce(III) with 1 × L, at a net charge of −1", "Binding of C₁₀H₁₂N₂O₈⁴⁻, to give Ce(III) with n × ethylenediaminetetraacetate, at a net charge of +3 − 4n"], "method": {"solvent": "There are two models of the water, both inside a continuum. The fuller one gives each solute 12 explicit outer waters, beyond any that are bound to its centre. The other has no outer waters. The continuum has no hydrogen bonds, and hydrates small or highly charged ions too weakly, so without outer waters a reaction that neutralises charge is often too favourable by many powers of ten.", "structures": "The learned potential OrbMol-v2, with a cheap continuum and corrections from DFT, searched the number of bound waters, the donors, the protons' places, the shape and the conformation. The lowest forms were then relaxed in B3LYP-D4 by PySCF, in C-PCM water with SMD's radii, with def2-SVP on H to F, def2-TZVP on heavier atoms (less the main groups' f functions), and diffuse functions on N, chalcogens and halogens. They were ranked by their free energy in ωB97M-V, the main method, less 8 kJ/mol for each bound water, which is our estimate of its gain from outer waters. The lowest was given outer waters, as were any close second and any likely form with one or two more bound waters, which may last only among outer ones. The lowest of those was then taken, by that method and the potential's vibrations, or by DFT's own where those were in doubt. It's used in every method. The model with no outer waters uses the form from which that cluster was begun, which needn't be its own lowest. Except under its clusters, a species is described below as it is with no outer waters.", "outer_waters": "The learned potential searched about 250 arrangements of the outer waters on that form, and B3LYP-D4 relaxed the whole of the likeliest cluster in which the solute keeps its protons and ligands. Its vibrations are from one-sided differences of DFT's forces, less the potential's estimate of their anharmonic error. A solute X has the chemical potential of X(H₂O)₁₂, less that of (H₂O)₁₂ at a twelfth of the liquid's concentration. One minimum so stands for the liquid's many arrangements. Bound waters may come off as it relaxes, which leaves more than 12 outer ones, and those further ones are subtracted at water's own chemical potential. The solute's conformation isn't searched again among the waters, so it may keep an inner hydrogen bond that they would really open. A free ligand, or an ion with only water's ligands, usually has the mean of two or three independent searches. Any CCSD(T) value with outer waters is ωB97M-V's, plus what CCSD(T) changes in the reaction without them, in which each proton is for this counted as H₃O⁺ less H₂O. There is none if a species has another form among the waters.", "free_energies": "All methods share the terms for nuclear motion: a rigid rotor with B3LYP-D4's unscaled harmonic vibrations, from differences of its forces, with Grimme's free-rotor entropy for modes under about 100 cm⁻¹. Small imaginary wavenumbers, which waters' nearly free turns often give, count as real. The terms include the spin's multiplicity and the symmetry number, which for a complex and its clusters is that of its donors on the nearest ideal polyhedron, halved if it's chiral and its ligand isn't. A linear complex has the whole molecule's, if that is larger. Other forms, conformers and orbital degeneracy aren't counted. Solutes are at 1 mol/L, and water is the pure liquid.", "stand_ins": "So it searched again, with a closed-shell element standing in for the centre, for the forms and outer waters of [Ce(H₂O)₈]³⁺, and for the forms and outer waters of [Ce(C₁₀H₁₂N₂O₈)(H₂O)₂]⁻. DFT relaxed both results with the real element, and the second was taken if it was clearly lower or a new form.", "energies": "Final energies are single points by PySCF, in the def2-TZVPD basis with density fitting, in SMD's continuum of water at 25 °C, with SMD18's radii for Br and I and at least 2 Å for each metal. Elements past Kr have def2's scalar-relativistic core potentials, and there is no other relativity, no spin–orbit coupling and no counterpoise correction. The second continuum is C-PCM, with 1.2 times the van der Waals radii (1.32 Å for H, and at least 2.4 Å for metals) and no surface tensions. The values in a vacuum are on the same structures. There most ions with two or more negative charges don't bind their last electrons, which only the basis holds in. Ce has def2-TZVP, with no diffuse functions. Open shells are unrestricted. Several fillings of the centre's open shell were tried where its levels lie close. ", "water": "With outer waters, a water molecule's chemical potential is the step from (H₂O)₁₂ to (H₂O)₁₃, by the means of about 16 searches of each. Without them, it's that of one molecule in the continuum, at 55.34 mol/L.", "properties": "Charges, spins and Wiberg's bond orders are of ωB97M-V's orbitals in SMD, in intrinsic atomic orbitals that are built on the free atoms' Hartree–Fock orbitals. The frontier levels are that calculation's too, where the lowest empty one is often a diffuse state, and the dipole is about the centre of mass.", "tests": "Of 464 species that were searched again with twice the starts, 13 came out over 14 kJ/mol lower with outer waters, which is 2.5 powers of ten in a constant, and 13 as much higher. The largest fall was 25 kJ/mol. Of 925 searches of outer waters on ions that had several, 1 ended over 25 kJ/mol above their middle one, or the lower of two. Such a stray is left out, but wouldn't be noticed in a complex with a ligand, which nearly always has only one. In 189 reactions with no outer waters, ωB97M-V/def2-QZVPPD was 2.9 kJ/mol from the main method on average (4.2% of their free energies' mean size). In 189 reactions with no outer waters, ωB97M-V by Psi4 was 0.9 kJ/mol from the main method on average (1.3% of their free energies' mean size).", "runs": "The runs below include those on rival forms, whose warnings needn't apply to the forms that are used."}, "results": [{"model": "with 12 outer waters", "equation": "[Ce(H₂O)₈]³⁺ + C₁₀H₁₂N₂O₈⁴⁻ ⇌ [Ce(C₁₀H₁₂N₂O₈)(H₂O)₂]⁻ + 6 H₂O", "known_error": "Against 553 binding constants that were measured, or follow from measured constants, ωB97M-V's values with 12 outer waters were 2.5 powers of ten off on average (50% of their mean size), with a mean error of +1.8. The other methods' average misses were: PBE0-D3(BJ) 3.3, r²SCAN-D4 2.9, CCSD(T) 2.5 (on 131). Between like-charged cases that differ only in the ion or the ligand, the 2741 changes were off by 67% of their measured mean size, and 92% of the 1754 of a power of ten or more had the right sign. Within one oxidation state, the 2708 changes were off by 67% of their measured mean size, and 92% of the 1736 of a power of ten or more had the right sign. The check of ωB97M-V, whose marks were 2 powers of ten, 50% and 85%, was missed. For the 80 with a ligand that we class, like this one, as binding by three or more donors, the mean error was +6.2, with a standard deviation of 4.0. For the 6 with this case's charges, the mean error was +11.4, with a standard deviation of 2.8. For the 12 with this ion, the mean error was +1.8, with a standard deviation of 2.0. For the 21 with this ligand, the mean error was +11.7, with a standard deviation of 2.4.", "scatter": "Independent searches of one solute's outer waters scatter by about 6 kJ/mol, which here is a standard deviation of about 1.4 in the value.", "log₁₀ K of binding": {"ωB97M-V": 29.3, "PBE0-D3(BJ)": 31.7, "r²SCAN-D4": 30.8}, "agreement": "The 3 methods agree in sign, and span 2.4, or 8% of ωB97M-V's value. They share the structures and the model of the water, whose errors aren't in that spread."}, {"model": "with no outer waters", "equation": "[Ce(H₂O)₈]³⁺ + C₁₀H₁₂N₂O₈⁴⁻ ⇌ [Ce(C₁₀H₁₂N₂O₈)(H₂O)₂]⁻ + 6 H₂O", "known_error": "Against 553 binding constants that were measured, or follow from measured constants, ωB97M-V's values with no outer waters were 9.3 powers of ten off on average (185% of their mean size), with a mean error of +9.3. The other methods' average misses were: PBE0-D3(BJ) 10.0, r²SCAN-D4 10.1, LC-ωPBE-D3(BJ) 10.4, CCSD(T) 9.1 (on 188). Between like-charged cases that differ only in the ion or the ligand, the 2741 changes were off by 121% of their measured mean size, and 93% of the 1754 of a power of ten or more had the right sign. Within one oxidation state, the 2708 changes were off by 120% of their measured mean size, and 93% of the 1736 of a power of ten or more had the right sign. The check of ωB97M-V, whose marks were 2 powers of ten, 50% and 85%, was missed. For the 80 with a ligand that we class, like this one, as binding by three or more donors, the mean error was +16.8, with a standard deviation of 9.9. For the 6 with this case's charges, the mean error was +37.6, with a standard deviation of 11.6. For the 12 with this ion, the mean error was +8.8, with a standard deviation of 4.4. For the 21 with this ligand, the mean error was +27.0, with a standard deviation of 9.8.", "log₁₀ K of binding": {"ωB97M-V": 43.6, "PBE0-D3(BJ)": 44.7, "r²SCAN-D4": 43.0, "LC-ωPBE-D3(BJ)": 46.8}, "agreement": "The 4 methods agree in sign, and span 3.8, or 9% of ωB97M-V's value. They share the structures and the model of the water, whose errors aren't in that spread.", "in_another_continuum": {"ωB97M-V in C-PCM": 65.1}}], "free_energy's_parts_kJ_per_mol": {"ωB97M-V energy in a vacuum": -3790.5, "ωB97M-V SMD solvation": 3624.5, "B3LYP-D4 nuclear motion, with spin and symmetry": -82.9, "total with no outer waters": -249.0, "ωB97M-V change to the model with outer waters": 81.6, "total with 12 outer waters": -167.4}, "species": [{"species": "[Ce(H₂O)₈]³⁺", "spin": "doublet", "spins_tried": ["doublet"], "ωB97M-V_⟨S²⟩": 0.75, "coordination_number": 8, "shape": "square antiprismatic", "bonds_to_the_centre": [{"donor": "H₂O", "B3LYP-D4_lengths_Å": [2.553, 2.557, 2.558, 2.562, 2.57, 2.571, 2.587, 2.587], "ωB97M-V_bond_orders": [0.32, 0.32, 0.32, 0.32, 0.31, 0.31, 0.3, 0.3]}], "ωB97M-V_charges_e": {"Ce": 1.59, "H₂O, on average": 0.18}, "ωB97M-V_spin_on_the_centre": 1.0, "most_positive_proton": {"on": "O", "ωB97M-V_charge_e": 0.432, "B3LYP-D4_bond_length_Å": 0.971}, "ωB97M-V_levels_eV": {"highest filled": -9.406, "lowest empty": 0.148}, "ωB97M-V_dipole_D": 0.64, "ωB97M-V_SMD_solvation_energy_kJ_per_mol": -1853.2, "B3LYP-D4_zero_point_energy_kJ_per_mol": 493.0, "symmetry_number": 8, "searched": {"relaxations by the learned potential": 528, "constitutions ranked by DFT": 22, "forms that DFT began to relax": 13}, "other_forms": [{"form": "[Ce(H₂O)₉]³⁺", "spin": "doublet", "shape": "tricapped trigonal prismatic", "donors": {"H₂O": 9}, "free_energy_above_it_with_no_outer_waters_kJ_per_mol": {"ωB97M-V": -2.5, "PBE0-D3(BJ)": 3.0, "r²SCAN-D4": -5.6, "LC-ωPBE-D3(BJ)": 4.5}}, {"form": "[Ce(H₂O)₇]³⁺", "spin": "doublet", "shape": "capped octahedral", "donors": {"H₂O": 7}, "free_energy_above_it_with_no_outer_waters_kJ_per_mol": {"ωB97M-V": 10.2, "PBE0-D3(BJ)": 6.1, "r²SCAN-D4": 14.4, "LC-ωPBE-D3(BJ)": 4.2}}], "forms_compared_with_outer_waters": {"about": "Each is from its own search, and as DFT left it. ", "forms": [{"form": "[Ce(H₂O)₈]³⁺", "spin": "doublet", "shape": "square antiprismatic", "donors": {"H₂O": 8}}, {"form": "[Ce(H₂O)₉]³⁺", "spin": "doublet", "shape": "capped square antiprismatic", "donors": {"H₂O": 9}}]}, "its_clusters_with_outer_waters": [{"hydrogen_bonds_given_to_the_outer_waters": 15, "hydrogen_bonds_taken_from_them": 6, "ωB97M-V_charge_on_them_e": 0.63, "B3LYP-D4_bonds_to_the_centre_Å": {"H₂O": [2.527, 2.54, 2.597, 2.598, 2.6, 2.601, 2.615, 2.618]}, "ωB97M-V_chemical_potential_less_that_with_no_outer_waters_kJ_per_mol": -4.1}, {"hydrogen_bonds_given_to_the_outer_waters": 15, "hydrogen_bonds_taken_from_them": 2, "ωB97M-V_charge_on_them_e": 0.85, "B3LYP-D4_bonds_to_the_centre_Å": {"H₂O": [2.527, 2.531, 2.538, 2.554, 2.568, 2.568, 2.625, 2.665]}, "ωB97M-V_chemical_potential_less_that_with_no_outer_waters_kJ_per_mol": -20.2}]}, {"species": "C₁₀H₁₂N₂O₈⁴⁻", "spin": "singlet", "ωB97M-V_most_negative_donor's_charge_e": -0.8, "ωB97M-V_levels_eV": {"highest filled": -7.867, "lowest empty": 1.064}, "ωB97M-V_dipole_D": 9.21, "ωB97M-V_SMD_solvation_energy_kJ_per_mol": -2376.1, "B3LYP-D4_zero_point_energy_kJ_per_mol": 605.6, "symmetry_number": 1, "searched": {"relaxations by the learned potential": 352, "constitutions ranked by DFT": 1, "forms that DFT began to relax": 5}, "its_clusters_with_outer_waters": [{"hydrogen_bonds_given_to_the_outer_waters": 0, "hydrogen_bonds_taken_from_them": 13, "ωB97M-V_charge_on_them_e": -1.1, "ωB97M-V_chemical_potential_less_that_with_no_outer_waters_kJ_per_mol": -44.9}, {"hydrogen_bonds_given_to_the_outer_waters": 0, "hydrogen_bonds_taken_from_them": 13, "ωB97M-V_charge_on_them_e": -1.1, "ωB97M-V_chemical_potential_less_that_with_no_outer_waters_kJ_per_mol": -43.7}, {"hydrogen_bonds_given_to_the_outer_waters": 0, "hydrogen_bonds_taken_from_them": 13, "ωB97M-V_charge_on_them_e": -1.13, "ωB97M-V_chemical_potential_less_that_with_no_outer_waters_kJ_per_mol": -47.0}]}, {"species": "[Ce(C₁₀H₁₂N₂O₈)(H₂O)₂]⁻", "spin": "doublet", "spins_tried": ["doublet"], "ωB97M-V_⟨S²⟩": 0.751, "coordination_number": 8, "shape": "distorted dodecahedral", "bonds_to_the_centre": [{"donor": "carboxyl O of C₁₀H₁₂N₂O₈", "B3LYP-D4_lengths_Å": [2.423, 2.436, 2.461, 2.465], "ωB97M-V_bond_orders": [0.44, 0.43, 0.42, 0.41]}, {"donor": "amine N of C₁₀H₁₂N₂O₈", "B3LYP-D4_lengths_Å": [2.742, 2.752], "ωB97M-V_bond_orders": [0.26, 0.26]}, {"donor": "H₂O", "B3LYP-D4_lengths_Å": [2.642, 2.643], "ωB97M-V_bond_orders": [0.26, 0.26]}], "ωB97M-V_charges_e": {"Ce": 1.34, "C₁₀H₁₂N₂O₈": -2.63, "H₂O, on average": 0.15}, "ωB97M-V_spin_on_the_centre": 1.01, "most_positive_proton": {"on": "O", "ωB97M-V_charge_e": 0.426, "B3LYP-D4_bond_length_Å": 0.971}, "ωB97M-V_levels_eV": {"highest filled": -8.204, "lowest empty": 0.542}, "ωB97M-V_dipole_D": 5.95, "ωB97M-V_SMD_solvation_energy_kJ_per_mol": -420.0, "B3LYP-D4_zero_point_energy_kJ_per_mol": 741.8, "symmetry_number": 1.0, "searched": {"relaxations by the learned potential": 1152, "constitutions ranked by DFT": 79, "forms that DFT began to relax": 15}, "other_forms": [{"form": "[Ce(C₁₀H₁₂N₂O₈)(H₂O)]⁻", "spin": "doublet", "shape": "pentagonal bipyramidal", "donors": {"carboxyl O of C₁₀H₁₂N₂O₈": 4, "amine N of C₁₀H₁₂N₂O₈": 2, "H₂O": 1}, "free_energy_above_it_with_no_outer_waters_kJ_per_mol": {"ωB97M-V": 2.9, "PBE0-D3(BJ)": -2.2, "r²SCAN-D4": 2.1, "LC-ωPBE-D3(BJ)": -2.7}}, {"form": "[Ce(C₁₀H₁₂N₂O₈)]⁻", "spin": "doublet", "shape": "octahedral", "donors": {"carboxyl O of C₁₀H₁₂N₂O₈": 4, "amine N of C₁₀H₁₂N₂O₈": 2}, "free_energy_above_it_with_no_outer_waters_kJ_per_mol": {"ωB97M-V": 12.4, "PBE0-D3(BJ)": 5.9, "r²SCAN-D4": 7.7, "LC-ωPBE-D3(BJ)": 3.9}}], "B3LYP-D4_harmonic_wavenumbers_cm⁻¹": "30 42 47 53 58 64 68 81 88 90 97 103 107 113 116 126 156 166 182 186 199 207 215 220 241 248 256 270 277 340 351 353 359 362 368 423 444 450 476 502 550 564 596 608 633 668 714 720 736 741 851 872 934 937 940 941 974 989 993 999 1013 1039 1085 1130 1134 1141 1194 1239 1269 1277 1280 1318 1330 1338 1348 1350 1353 1389 1403 1404 1407 1410 1418 1434 1437 1445 1450 1468 1474 1563 1569 1602 1602 1605 1614 3007 3016 3029 3029 3035 3036 3096 3097 3100 3102 3114 3128 3760 3761 3838 3840", "B3LYP-D4_atoms_Å": "Ce 0.000 0.000 0.000; O 1.156 -1.956 -0.946; C 0.647 -2.799 -1.761; O 1.294 -3.662 -2.386; C -0.860 -2.689 -2.021; N -1.589 -2.051 -0.917; C -1.747 -2.993 0.205; C -1.774 -2.351 1.594; O -1.149 -1.244 1.732; O -2.342 -2.960 2.519; C -2.892 -1.520 -1.372; C -3.469 -0.463 -0.443; N -2.619 0.741 -0.331; C -2.689 1.572 -1.548; C -1.678 1.217 -2.641; O -0.587 0.669 -2.268; O -1.944 1.533 -3.817; C -2.977 1.533 0.853; C -1.861 2.489 1.289; O -0.669 2.171 0.957; O -2.166 3.484 1.975; H -0.965 -2.066 -2.922; H -1.266 -3.687 -2.266; H -2.643 -3.624 0.072; H -0.881 -3.672 0.228; H -3.629 -2.339 -1.465; H -2.759 -1.106 -2.380; H -3.609 -0.877 0.563; H -4.475 -0.189 -0.813; H -3.708 1.568 -1.972; H -2.460 2.615 -1.283; H -3.138 0.850 1.701; H -3.914 2.099 0.707; O 1.626 -0.043 2.084; O 2.212 1.270 -0.690; H 1.175 -0.229 2.923; H 2.138 0.766 2.244; H 3.023 0.741 -0.634; H 2.406 2.081 -0.193", "its_clusters_with_outer_waters": [{"hydrogen_bonds_given_to_the_outer_waters": 3, "hydrogen_bonds_taken_from_them": 11, "ωB97M-V_charge_on_them_e": -0.46, "B3LYP-D4_bonds_to_the_centre_Å": {"carboxyl O of C₁₀H₁₂N₂O₈": [2.424, 2.44, 2.484, 2.507], "amine N of C₁₀H₁₂N₂O₈": [2.777, 2.783], "H₂O": [2.602, 2.605]}, "ωB97M-V_chemical_potential_less_that_with_no_outer_waters_kJ_per_mol": -30.0}], "the_first_cluster's_B3LYP-D4_atoms_Å": "Ce 0.000 0.000 0.000; O 1.328 -1.609 -1.347; C 0.877 -2.604 -2.019; O 1.569 -3.572 -2.384; C -0.596 -2.511 -2.411; N -1.419 -1.999 -1.304; C -1.661 -3.072 -0.322; C -1.842 -2.597 1.115; O -1.228 -1.529 1.452; O -2.527 -3.289 1.895; C -2.685 -1.428 -1.814; C -3.440 -0.606 -0.781; N -2.702 0.590 -0.314; C -2.778 1.685 -1.301; C -1.718 1.608 -2.397; O -0.564 1.192 -2.033; O -1.992 1.985 -3.552; C -3.205 1.035 0.993; C -2.209 1.886 1.776; O -0.975 1.805 1.441; O -2.623 2.578 2.725; H -0.642 -1.796 -3.247; H -0.957 -3.486 -2.779; H -2.518 -3.699 -0.619; H -0.778 -3.730 -0.286; H -3.355 -2.237 -2.162; H -2.448 -0.816 -2.694; H -3.678 -1.224 0.094; H -4.409 -0.309 -1.220; H -3.782 1.746 -1.751; H -2.589 2.642 -0.790; H -3.395 0.153 1.622; H -4.161 1.580 0.908; O 1.875 -0.687 1.672; O 1.818 1.850 -0.201; H 1.828 0.012 2.361; H 2.713 -0.582 1.166; H 2.668 1.620 0.203; H 1.524 2.691 0.227; O 1.743 -3.548 1.621; H 2.395 -3.695 0.902; H 1.722 -2.576 1.727; O 0.947 1.272 3.389; H 1.327 2.026 3.863; H 0.288 1.647 2.762; O -5.709 -0.459 3.321; H -5.511 0.498 3.420; H -4.883 -0.923 3.591; O 1.801 0.531 -3.290; H 1.795 -0.318 -2.809; H 1.013 0.979 -2.903; O -3.445 -1.897 4.098; H -2.663 -1.353 4.319; H -3.129 -2.429 3.327; O 3.773 -0.921 -0.327; H 2.943 -1.217 -0.772; H 4.085 -0.181 -0.895; O 0.593 4.002 0.938; H -0.063 3.338 1.253; H 0.984 4.372 1.743; O -5.206 2.298 3.556; H -4.270 2.429 3.258; H -5.219 2.591 4.480; O -0.306 0.605 -5.363; H 0.493 0.445 -4.828; H -0.885 1.125 -4.761; O 3.627 -3.863 -0.515; H 2.968 -3.778 -1.243; H 4.008 -2.968 -0.445; O 4.301 1.134 -2.191; H 3.407 1.045 -2.598; H 4.294 2.009 -1.774; O -0.804 -0.851 4.087; H -0.214 -0.073 4.039; H -0.932 -1.112 3.144"}], "run_times": ["a search by a learned potential (OrbMol-v2, with a cheap continuum), with single points by B3LYP-D4 in C-PCM water in PySCF, 2 runs (3 to 31 atoms): 18 to 640 s each on 8 vCPUs (AMD EPYC).", "relaxation of the likeliest forms by B3LYP-D4 in C-PCM water, in PySCF, 4 runs (28 to 32 atoms): 551 to 1,688 s each on 16 vCPUs (AMD EPYC, Intel Xeon).", "a search by a learned potential (OrbMol-v2, with a cheap continuum), with single points and forces by B3LYP-D4 in C-PCM water in PySCF (31 atoms): 680 s on 8 vCPUs (AMD EPYC).", "a search by a learned potential (OrbMol-v2, with a cheap continuum and a closed-shell stand-in for the centre), with single points by B3LYP-D4 in C-PCM water in PySCF (28 atoms): 506 s on 8 vCPUs (AMD EPYC).", "a search by a learned potential (OrbMol-v2, with a cheap continuum and a closed-shell stand-in for the centre), with single points and forces by B3LYP-D4 in C-PCM water in PySCF (28 atoms): 740 s on 8 vCPUs (AMD EPYC).", "relaxation of the likeliest forms by B3LYP-D4 in C-PCM water, in PySCF (19 atoms): 372 s on 8 vCPUs (AMD EPYC).", "relaxation of the likeliest forms by B3LYP-D4 in C-PCM water, in PySCF (3 atoms): 17 s on 4 vCPUs (AMD EPYC).", "vibrations by B3LYP-D4 in C-PCM water, in PySCF (3 atoms): 5 s on 4 vCPUs (AMD EPYC).", "def2-TZVPD single points in PySCF, in four functionals in SMD water, and in ωB97M-V also in C-PCM and a vacuum, 4 runs (3 to 25 atoms): 11 to 1,155 s each on 4 vCPUs (AMD EPYC, Intel Xeon).", "def2-TZVPD single points in PySCF, in four functionals in SMD water, and in ωB97M-V also in C-PCM and a vacuum, 7 runs (28 to 32 atoms): 748 to 1,642 s each on 8 vCPUs (AMD EPYC, Intel Xeon).", "vibrations by B3LYP-D4 in C-PCM water, in PySCF, 11 runs (28 to 39 atoms): 958 to 1,951 s each on 32 vCPUs (AMD EPYC, Intel Xeon).", "vibrations by B3LYP-D4 in C-PCM water, in PySCF, 2 runs (22 to 25 atoms): 736 to 1,107 s each on 16 vCPUs (AMD EPYC).", "a search of outer waters by a learned potential (OrbMol-v2, with a cheap continuum), 8 runs (61 to 75 atoms): 767 to 1,810 s each on 32 vCPUs (AMD EPYC, Intel Xeon).", "relaxation with outer waters by B3LYP-D4 in C-PCM water, in PySCF, 11 runs (61 to 68 atoms): 1,056 to 2,666 s each on 32 vCPUs (AMD EPYC, Intel Xeon).", "a search of outer waters by a learned potential (OrbMol-v2, with a cheap continuum), with a closed-shell stand-in for the centre, 5 runs (61 to 75 atoms): 1,698 to 2,475 s each on 32 vCPUs (AMD EPYC).", "def2-TZVPD single points in PySCF, in three functionals in SMD water, 4 runs (61 to 64 atoms): 1,321 to 1,954 s each on 32 vCPUs (AMD EPYC, Intel Xeon).", "vibrations with outer waters by B3LYP-D4 in C-PCM water, in PySCF, 37 runs (61 to 75 atoms): 2,140 to 4,419 s each on 32 vCPUs (AMD EPYC, Intel Xeon).", "a search by a learned potential (OrbMol-v2, with a cheap continuum), with single points by B3LYP-D4 in C-PCM water in PySCF, 2 runs (32 to 51 atoms): 749 to 4,008 s each on 16 vCPUs (AMD EPYC).", "def2-TZVPD single points in PySCF, in three functionals in SMD water, 4 runs (68 to 75 atoms): 1,332 to 3,076 s each on 60 vCPUs (Intel Xeon).", "relaxation of the likeliest forms by B3LYP-D4 in C-PCM water, in PySCF, 3 runs (42 to 45 atoms): 1,856 to 6,320 s each on 32 vCPUs (AMD EPYC, Intel Xeon).", "a search by a learned potential, with no result as it passed its time limit, 2 runs: 5,404 s each on 16 vCPUs (AMD EPYC).", "a search by a learned potential (OrbMol-v2, with a cheap continuum), with single points and forces by B3LYP-D4 in C-PCM water in PySCF (54 atoms): 5,022 s on 32 vCPUs (AMD EPYC).", "a search by a learned potential (OrbMol-v2, with a cheap continuum and a closed-shell stand-in for the centre), with single points by B3LYP-D4 in C-PCM water in PySCF (51 atoms): 3,686 s on 16 vCPUs (Intel Xeon).", "a search by a learned potential (OrbMol-v2, with a cheap continuum and a closed-shell stand-in for the centre), with single points and forces by B3LYP-D4 in C-PCM water in PySCF (54 atoms): 5,693 s on 32 vCPUs (AMD EPYC).", "def2-TZVPD single points in PySCF, in four functionals in SMD water, and in ωB97M-V also in C-PCM and a vacuum, 4 runs (33 to 39 atoms): 1,319 to 2,899 s each on 16 vCPUs (AMD EPYC, Intel Xeon).", "def2-TZVPD single points in PySCF, in four functionals in SMD water, and in ωB97M-V also in C-PCM and a vacuum (42 atoms): 1,584 s on 32 vCPUs (Intel Xeon).", "a search for forms with more bound waters by a learned potential (OrbMol-v2, with a cheap continuum), with single points by B3LYP-D4 in C-PCM water in PySCF (42 atoms): 700 s on 16 vCPUs (AMD EPYC).", "relaxation with outer waters in PySCF, with no result as it ran out of memory, 2 runs: 560 to 615 s each on 32 vCPUs (AMD EPYC, Intel Xeon).", "relaxation with outer waters by B3LYP-D4 in C-PCM water, in PySCF, 2 runs (75 atoms): 3,933 to 4,478 s each on 60 vCPUs (Intel Xeon)."]}